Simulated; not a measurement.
{"formula": "SrPt4As6", "space_group": "C2/c", "property": "Seebeck coefficient against doping and temperature", "of": {"carriers": "holes"}, "method": {"name": "Boltzmann equation at a constant relaxation time, on HSE06's bands with spin–orbit coupling, as our own script fitted them to its levels and r²SCAN's", "program": "The DFT code and BoltzTraP2 26.3.1", "known_error": "In our tests on 16 doped crystals with gaps under 1 eV in r²SCAN, it missed 66 measured coefficients by 20 μV/K in the median, and nine in ten by under 70. Our checks add no k-points between the lines that a note describes, so a value can occasionally be off by several times what they show, above all where many bands cross near an edge, as in a supercell."}, "notes": ["The undoped values hang on the gap, and the coefficient above all on the assumption that electrons and holes have the same relaxation time. At 300 K they hold only for a perfect crystal, since a real one's defects can outnumber so few carriers.", "Each mass is that of one parabolic band with as many holes and the same conductivity or Seebeck coefficient. Those are of the holes alone, and count the undoped crystal's own among them.", "The values without an axis are for grains of all orientations side by side. In so low a symmetry the axes are the conductivity's principal ones, which are found anew at each doping and temperature.", "While one sign of carrier conducts, the coefficient depends on how the relaxation time changes with energy, and not on its length. The second set of values has scattering in proportion to the density of states, which in doped crystals missed measurements by more, nearly always falling short, and sometimes had the wrong sign.", "The highest power factor is sought among the dopings of 10¹⁷ to 10²¹ per cm³ that give the coefficient the carriers' own sign, and leave the Fermi level within 0.5 eV of the gap.", "Doping only moves the Fermi level in the static crystal's bands, which is crude at 10²¹ per cm³. Phonon drag and polarons are left out, and whether the crystal can be so doped or so heated isn't calculated."], "caution": "Some of these results are doubtful; see the notes after them.", "values": {"net_doping_per_cm3": [1e+18, 1e+19, 1e+20, 1e+21], "seebeck_coefficient_microvolt_per_K": {"300 K": [477, 287, 142, 35], "600 K": [415, 407, 225, 69], "900 K": [-20, 289, 272, 101]}, "seebeck_coefficient_with_scattering_by_density_of_states_microvolt_per_K": {"300 K": [392, 201, 59, 2], "600 K": [null, 301, 132, 16], "900 K": [-226, null, 180, 38]}, "seebeck_coefficient_by_axis_microvolt_per_K": {"best conducting": {"300 K": [478, 288, 142, 39], "600 K": [468, 410, 227, 74], "900 K": [-204, 340, 276, 103]}, "second": {"300 K": [481, 291, 143, 26], "600 K": [499, 405, 221, 55], "900 K": [80, 348, 263, 87]}, "third": {"300 K": [468, 279, 141, 43], "600 K": [218, 404, 230, 84], "900 K": [116, 138, 281, 118]}}, "conductivity_over_relaxation_time_1e18_per_ohm_m_s": {"300 K": [0.069, 0.68, 6.6, 47], "600 K": [0.08, 0.61, 5.8, 41], "900 K": [0.51, 0.68, 4.8, 35]}, "conductivity_over_relaxation_time_by_axis_1e18_per_ohm_m_s": {"best conducting": {"300 K": [0.084, 0.84, 8.1, 59], "600 K": [0.094, 0.75, 7.2, 52], "900 K": [0.59, 0.8, 6.0, 45]}, "second": {"300 K": [0.078, 0.78, 7.7, 53], "600 K": [0.084, 0.69, 6.7, 43], "900 K": [0.52, 0.7, 5.3, 36]}, "third": {"300 K": [0.044, 0.43, 4.0, 30], "600 K": [0.06, 0.38, 3.6, 27], "900 K": [0.43, 0.54, 3.1, 24]}}, "undoped_seebeck_coefficient_microvolt_per_K": {"300 K": null, "600 K": null, "900 K": -68}, "undoped_seebeck_coefficient_with_scattering_by_density_of_states_microvolt_per_K": {"300 K": null, "600 K": -301, "900 K": -246}, "undoped_seebeck_coefficient_by_axis_microvolt_per_K": {"best conducting": {"300 K": -562, "600 K": -315, "900 K": -236}, "second": {"300 K": null, "600 K": null, "900 K": 29}, "third": {"300 K": null, "600 K": null, "900 K": 65}}, "undoped_conductivity_over_relaxation_time_1e18_per_ohm_m_s": {"300 K": 0.00016, "600 K": 0.057, "900 K": 0.53}, "undoped_conductivity_over_relaxation_time_by_axis_1e18_per_ohm_m_s": {"best conducting": {"300 K": 0.0002, "600 K": 0.068, "900 K": 0.64}, "second": {"300 K": 0.00016, "600 K": 0.057, "900 K": 0.52}, "third": {"300 K": null, "600 K": 0.045, "900 K": 0.42}}, "undoped_carriers_of_each_sign_per_cm3": {"300 K": 940000000000000.0, "600 K": 3.8e+17, "900 K": 4e+18}, "fermi_level_below_the_valence_band_top_eV": {"300 K": [-0.07, -0.01, 0.08, 0.26], "600 K": [-0.21, -0.09, 0.04, 0.24], "900 K": [-0.28, -0.2, -0.03, 0.21]}, "conductivity_mass_in_electron_masses": {"300 K": [0.41, 0.41, 0.43, 0.6], "600 K": [0.46, 0.47, 0.49, 0.69], "900 K": [0.57, 0.57, 0.59, 0.81]}, "seebeck_mass_in_electron_masses": {"300 K": [0.88, 0.92, 1.2, 1.2], "600 K": [1.2, 1.2, 1.3, 1.2], "900 K": [1.3, 1.3, 1.3, 1.2]}, "highest_power_factor_over_relaxation_time_1e10_W_per_m_K2_s": {"300 K": 15, "600 K": 35, "900 K": 47}, "doping_at_that_power_factor_per_cm3": {"300 K": 2e+20, "600 K": 3e+20, "900 K": 4e+20}, "seebeck_coefficient_at_that_power_factor_microvolt_per_K": {"300 K": 100, "600 K": 154, "900 K": 172}, "gap_of_these_bands_eV": 0.49}, "structure": {"cell": {"a": 8.641, "b": 8.371, "c": 12.042, "beta": 90.9}, "sites": [["Sr", "4e", 0, 0.0941, 0.25], ["Pt", "4a", 0, 0, 0], ["Pt", "4b", 0, 0.5, 0], ["Pt", "8f", 0.2158, 0.2099, 0.7503], ["As", "8f", 0.1157, 0.4809, 0.6918], ["As", "8f", 0.1313, 0.2462, 0.9454], ["As", "8f", 0.2484, 0.3709, 0.4436]], "relaxed_in": "r²SCAN", "starting_structure": "a calculated one from the Materials Project"}, "ground_state": {"method": "r²SCAN", "program": "dft", "energy_above_hull_meV_per_atom": 0, "magnetic_order": "none"}, "notes_on_the_results": {"notes": ["The bands are r²SCAN's, corrected by a fit to HSE06's own levels at 35 k-points. Near the edges the fit misses a point that is left out of it by about 8 meV, on average.", "The bands have a gap of 0.49 eV, against a gap of 0.33 eV in r²SCAN with spin–orbit coupling. HSE06 was made self-consistent on a thin k-mesh, which can widen a narrow gap by about 0.05 eV.", "The sums count the calculated bands' states within 1.2 eV of the band edges, with BoltzTraP2's limit on the Fermi function's argument (fd._FD_XMAX) set to 60. For the second set, our script finds the mean squared velocity at each energy in bins of 0.005 meV, on up to eight randomly shifted k-meshes.", "BoltzTraP2 interpolated the bands from 3,809 k-points that symmetry leaves distinct, and misses further points near the edges by about 1 meV. The crystal's lattice planes lie up to 12.0 Å apart, so each k-point near a band edge was put on a line of 16 across the zone, at right angles to those planes. As a check, the sums were repeated with lines of half as many, and with a Fourier series that is smoother from one line to the next, each time with other random shifts. That changes the given tables of Seebeck coefficients and conductivities by 5% or less, with a coefficient's size taken as at least 86 μV/K and at most 500. Any that it changes by over 5%, or doesn't give, is null, as is an axis's coefficient wherever its conductivity is. So is any mass or power factor that rests on one, or itself changes by over 10%, or whose best doping isn't settled.", "The undoped crystal's own electrons and holes change the coefficient by 10 μV/K or more up to 10¹⁸ per cm³ at 600 K and up to 10¹⁹ at 900 K, and the second set's often at heavier doping and lower temperature too. Those values, of which some even have their sign reversed, hang on the gap, and on giving electrons and holes the same relaxation time.", "The remaining notes are on the crystal's structure and ground state.", "The ground state's band edges weren't searched for again with spin–orbit coupling, so its gap with that may be too wide.", "In r²SCAN, a gap as narrow as this crystal's is often half the real one, or less."]}, "run_times": {"this_property": ["r²SCAN+SOC single point with band energies, 16 runs (22 atoms, 48 k-points): from 27 s (bands at 5 k-points) to 3.0 min (bands at 43 k-points) on 16 vCPUs, summing to 19 min.", "Gaussian-process model of a hybrid's correction to the bands, 3 runs: 2 s each on 4 vCPUs (AMD EPYC), summing to 6 s.", "HSE06+SOC single point with band energies, 5 runs (22 atoms, 8 k-points, bands at 6 k-points, light settings): 2.9 to 5.9 min each on 32 vCPUs (Intel Xeon), summing to 18 min.", "r²SCAN+SOC single point with band energies, 70 runs (22 atoms, 48 k-points): from 79 s to 7.2 min (both of those: bands at 48 k-points) on 16 vCPUs (Intel Xeon), summing to 3.4 h.", "BoltzTraP2, band interpolation and Boltzmann transport (22 atoms, 12 bands, 3,809 irreducible k-points): 2.8 min on 16 vCPUs (Intel Xeon).", "BoltzTraP2, band interpolation and Boltzmann transport, 2 runs (22 atoms, 12 bands): 92 s (1,909 irreducible k-points) and 2.2 min (3,809 irreducible k-points) on 4 vCPUs (AMD EPYC).", "Together these used 70 vCPU-hours."]}}